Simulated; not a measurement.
{"formula": "CuZnCr4S8", "space_group": "F-43m", "property": "band gap", "method": {"name": "HSE06, without phonons or spin–orbit coupling", "program": "dft", "known_error": "In our tests HSE06 left no gap in two magnets that are measured to have one of about 1 eV or more."}, "notes": ["The calculation keeps the crystal's symmetry, so it could miss a gap that needs orbitals or charges to order, or atoms to pair.", "The remaining notes are on the crystal's structure and ground state.", "Without a U, r²SCAN can turn an insulating sulfide or selenide with moments into a metal, as r²SCAN did GaV₄S₈ in our tests, though most such metals had no gap in HSE06 either.", "r²SCAN can give a metal moments that are too large, or that the real one lacks, and can choose the wrong order."], "values": {"band_gap_eV": 0.0}, "structure": {"cell": {"a": 9.923}, "sites": [["Cu", "4a", 0, 0, 0], ["Zn", "4c", 0.25, 0.25, 0.25], ["Cr", "16e", 0.6265, 0.6265, 0.6265], ["S", "16e", 0.3845, 0.3845, 0.3845], ["S", "16e", 0.8675, 0.8675, 0.8675]], "relaxed_in": "r²SCAN", "starting_structure": "a guess, made by putting other elements into another crystal's structure, and relaxing or resizing it with learned potentials"}, "ground_state": {"method": "r²SCAN", "program": "dft", "energy_above_hull_meV_per_atom": 9, "band_gap_eV": 0.0, "magnetic_order": "ferromagnetic"}, "notes_on_the_results": {"notes": ["It isn't counted as a half-metal in HSE06: the minority spin has a gap of 1.76 eV, but the Fermi level lies at or beyond its lower edge.", "The remaining notes are on the crystal's structure and ground state.", "The ground state's Fermi level lies about 0.2 eV below a gap of about 0.7 eV, with 1 hole between them for every 14 atoms."]}, "run_times": {"this_property": ["HSE06 single point with band energies, 2 runs (14 atoms, 4×4×4 k-mesh, bands at 2 k-points, spin-polarised): 2.0 to 2.3 min each on 16 vCPUs (AMD EPYC).", "PBEsol+U single point, 6 runs (14 atoms, 2×2×2 k-mesh, spin-polarised): 7 to 11 s each on 4 vCPUs (AMD EPYC), summing to 58 s.", "PBEsol+U search for the lowest filling of the orbitals (14 atoms, 2×2×2 k-mesh, spin-polarised, light settings): 5 s on 4 vCPUs (AMD EPYC).", "Together these used 74 vCPU-minutes."]}}